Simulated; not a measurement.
{"material": "amorphous Si₈₈Ti₇Al₅ oxide", "family": "silicate glasses and oxynitrides", "design": {"base": "Si", "second": "Al", "second_percent": 5, "third": "Ti", "third_percent": 7, "fourth": null, "fourth_percent": 0, "nitrogen": 0}, "nominal_atomic_percent": {"Al": 1.68, "O": 66.39, "Si": 29.58, "Ti": 2.35}, "method": "One cell of this glass, which learned potentials quenched from the melt and DFT then relaxed. One cell's values scatter about the glass's. Springs kept the hot anions from pairing. So fast a quench leaves more disorder than a real glass has, and the composition may really crystallise or unmix. VASP then calculated the cells in r²SCAN+rVV10 at one k-point, without spin. A learned potential proposes how the ions follow a strain or a field, and directions in which it slides are pinned. That can leave one cell's modulus a fifth too high. The moduli are Voigt's averages, an upper bound. Neighbours are counted within 1.32 times the cation's usual distance to its three nearest anions, and their means are over the cations. The mean bond length averages each kind of bond's median. The formation energy is from the elements' crystals and molecules, with no correction. The electrons' responses are plain r²SCAN's. The spectrum is of independent electrons on a finer mesh, with the empty bands raised by HSE06's shift. Tauc's line is fitted where α is 30,000 to 100,000 per cm, and no gap is given where it ends well below the cells' lowest transitions. The index is at 633 nm, from ε∞ in a finite field, with that spectrum's dispersion.", "check_against_measurements": {"summary": "Against measurements on dense films and bulk glasses of oxides and oxynitrides, this method's mean error, and its root-mean-square error in a change, were: density 1% low and 5% (45 cases); Young's modulus 18% low and 21% (29 cases); index 1% high and 3% (34 cases); dielectric constant κ 3% low and 37% (76 cases); Tauc gap 13% low and 23% (31 cases, and 1 with no value). Over amorphous materials of all sorts, they were 1% high and 2% for 50 bond lengths, and 1% high and 13% for 53 coordination numbers. No formation energy or thermal conductivity was compared.", "properties": {"density": {"bar": "met", "least_change_taken_as_resolved": "12%"}, "Young's modulus": {"bar": "missed, with an error in a change of 21% (23% among films), against a bar of 11% and 64% for predicting no change", "least_change_taken_as_resolved": "26%"}, "refractive index": {"bar": "missed, with an error in a change of 4.1% among films, against a bar of 3.5% and 19% for predicting no change", "least_change_taken_as_resolved": "7%"}, "dielectric constant κ": {"bar": "missed, with an error in a change of 37% (45% among films), against a bar of 15% and 90% for predicting no change", "least_change_taken_as_resolved": "57%"}, "Tauc gap": {"bar": "missed, with an error in a change of 23%, against a bar of 9% and 39% for predicting no change", "least_change_taken_as_resolved": "26%"}, "mean bond length": {"bar": "missed, with an error in a change of 2.7% among films, against a bar of 2% and 22% for predicting no change", "least_change_taken_as_resolved": "4%"}, "mean coordination number": {"bar": "missed, with an error in a change of 13% (15% among films), against a bar of 10% and 69% for predicting no change", "least_change_taken_as_resolved": "17%"}}}, "atoms_in_the_cell": {"Al": 2, "O": 67, "Si": 30, "Ti": 2}, "density_g_per_cm3": 2.32, "mean_coordination": 4.059, "mean_bond_length_angstrom": 1.641, "formation_energy_ev_per_atom": -2.966, "static_dielectric_constant": 4.384, "refractive_index": 1.514, "tauc_gap_ev": 4.963, "electronic_dielectric_constant": 2.26, "hse06_gap_between_levels_at_gamma_ev": 4.913, "failures": ["It gave no elastic constants. They came out unstable, which this method's noise can cause."], "structure_from_the_learned_potential": {"cubic_cell_side_angstrom": 11.377, "positions_angstrom": {"Al": [[3.74, 8.893, 4.122], [8.967, 4.269, 9.262]], "O": [[8.903, 2.447, 8.787], [10.095, 9.478, 8.521], [10.213, 9.232, 3.212], [1.56, 5.432, 10.821], [0.464, 7.958, 9.774], [6.228, 6.951, 5.051], [6.965, 2.38, 6.629], [2.251, 6.714, 1.717], [9.465, 7.842, 1.142], [4.017, 1.98, 10.515], [7.565, 9.179, 5.461], [0.455, 11.042, 4.081], [5.29, 8.112, 9.644], [7.1, 7.286, 11.37], [8.294, 9.661, 11.077], [1.308, 0.03, 1.164], [4.803, 2.361, 5.27], [1.279, 2.194, 2.675], [9.261, 7.433, 9.957], [9.044, 11.178, 4.481], [10.172, 6.675, 3.321], [1.429, 5.697, 8.091], [6.488, 0.118, 5.579], [2.178, 1.258, 5.174], [8.598, 3.819, 10.905], [3.563, 4.209, 1.171], [2.978, 9.19, 2.232], [5.979, 9.618, 0.397], [8.698, 11.053, 7.021], [4.703, 7.176, 7.179], [7.967, 4.516, 7.862], [2.741, 3.663, 4.26], [5.377, 2.072, 1.465], [4.574, 4.985, 5.672], [2.685, 9.869, 5.115], [1.863, 1.405, 8.978], [1.636, 2.481, 0.084], [0.316, 2.866, 5.028], [8.855, 5.086, 1.757], [6.851, 1.873, 3.826], [9.399, 2.873, 6.202], [10.868, 0.773, 9.921], [7.964, 2.593, 1.663], [6.324, 4.463, 0.942], [6.085, 0.451, 10.769], [0.009, 0.118, 7.487], [0.196, 4.824, 1.991], [10.576, 9.624, 5.87], [2.97, 0.087, 3.177], [1.395, 10.377, 9.495], [2.874, 8.443, 8.628], [5.14, 4.042, 3.265], [10.582, 4.76, 8.99], [5.432, 9.154, 3.83], [3.687, 6.102, 9.387], [4.56, 7.476, 0.771], [3.626, 7.271, 4.714], [7.097, 0.034, 1.791], [2.692, 3.732, 9.279], [8.393, 0.613, 11.111], [3.872, 11.296, 0.753], [10.625, 1.88, 0.9], [9.809, 4.217, 3.981], [7.804, 8.006, 3.173], [2.43, 8.732, 11.227], [10.557, 7.051, 7.692], [10.981, 4.987, 6.284]], "Si": [[4.176, 7.468, 8.661], [10.425, 7.983, 8.986], [10.444, 3.769, 5.389], [0.674, 0.323, 8.951], [7.921, 10.737, 5.622], [4.752, 6.605, 5.651], [9.366, 7.949, 2.745], [3.063, 7.947, 1.096], [5.728, 8.147, 11.218], [1.631, 2.484, 4.248], [11.217, 5.575, 7.757], [6.271, 1.7, 5.347], [10.186, 10.423, 7.231], [8.518, 8.076, 11.246], [4.824, 1.04, 0.126], [8.262, 3.002, 7.344], [6.931, 1.54, 2.273], [6.72, 8.332, 4.348], [2.511, 2.374, 10.077], [1.79, 8.866, 9.742], [0.789, 1.614, 1.227], [7.181, 10.806, 0.188], [5.024, 3.827, 1.679], [10.43, 10.291, 4.389], [2.034, 11.183, 4.507], [7.915, 4.059, 0.979], [2.311, 5.274, 9.367], [4.307, 3.78, 4.651], [2.715, 10.827, 1.744], [10.154, 5.174, 2.735]], "Ti": [[9.559, 1.74, 10.68], [1.828, 5.045, 1.156]]}}, "structure_relaxed_by_dft": {"cubic_cell_side_angstrom": 11.39, "positions_angstrom": {"Al": [[3.75, 8.905, 4.116], [8.98, 4.26, 9.275]], "O": [[8.912, 2.444, 8.8], [10.109, 9.484, 8.515], [10.228, 9.24, 3.216], [1.552, 5.447, 10.844], [0.462, 7.957, 9.768], [6.243, 6.964, 5.065], [6.977, 2.389, 6.629], [2.26, 6.713, 1.741], [9.485, 7.845, 1.144], [4.022, 2.0, 10.542], [7.58, 9.195, 5.461], [0.459, 11.059, 4.076], [5.294, 8.107, 9.664], [7.114, 7.301, 0.004], [8.308, 9.679, 11.113], [1.306, 0.03, 1.166], [4.807, 2.368, 5.268], [1.279, 2.201, 2.674], [9.269, 7.458, 9.972], [9.056, 11.196, 4.474], [10.192, 6.677, 3.321], [1.421, 5.713, 8.104], [6.503, 0.125, 5.584], [2.181, 1.262, 5.175], [8.602, 3.819, 10.916], [3.559, 4.21, 1.166], [2.988, 9.208, 2.235], [5.981, 9.632, 0.392], [8.72, 11.076, 7.018], [4.697, 7.182, 7.189], [7.998, 4.517, 7.866], [2.748, 3.667, 4.251], [5.383, 2.077, 1.473], [4.58, 4.995, 5.672], [2.698, 9.884, 5.103], [1.879, 1.393, 8.999], [1.63, 2.479, 0.083], [0.321, 2.874, 5.029], [8.867, 5.087, 1.758], [6.863, 1.878, 3.832], [9.415, 2.859, 6.208], [10.882, 0.789, 9.923], [7.969, 2.6, 1.666], [6.328, 4.466, 0.936], [6.095, 0.459, 10.787], [0.026, 0.108, 7.495], [0.193, 4.815, 1.99], [10.589, 9.641, 5.867], [2.978, 0.104, 3.173], [1.378, 10.383, 9.53], [2.88, 8.461, 8.649], [5.145, 4.054, 3.264], [10.598, 4.748, 9.004], [5.445, 9.16, 3.828], [3.673, 6.114, 9.405], [4.566, 7.49, 0.784], [3.645, 7.286, 4.71], [7.105, 0.037, 1.797], [2.668, 3.74, 9.292], [8.4, 0.622, 11.122], [3.877, 11.313, 0.753], [10.629, 1.886, 0.904], [9.82, 4.221, 3.988], [7.824, 8.007, 3.179], [2.417, 8.719, 11.249], [10.545, 7.043, 7.704], [10.986, 4.981, 6.297]], "Si": [[4.177, 7.475, 8.675], [10.43, 7.989, 8.99], [10.454, 3.764, 5.395], [0.681, 0.319, 8.966], [7.936, 10.755, 5.621], [4.761, 6.616, 5.657], [9.385, 7.953, 2.749], [3.064, 7.952, 1.109], [5.735, 8.153, 11.236], [1.634, 2.49, 4.248], [11.222, 5.573, 7.768], [6.277, 1.706, 5.352], [10.206, 10.439, 7.232], [8.533, 8.091, 11.268], [4.829, 1.047, 0.128], [8.278, 2.997, 7.35], [6.939, 1.544, 2.28], [6.736, 8.341, 4.35], [2.514, 2.379, 10.093], [1.786, 8.871, 9.76], [0.786, 1.618, 1.23], [7.188, 10.821, 0.195], [5.024, 3.835, 1.678], [10.446, 10.308, 4.384], [2.04, 11.2, 4.505], [7.923, 4.064, 0.977], [2.297, 5.284, 9.385], [4.311, 3.789, 4.651], [2.72, 10.846, 1.745], [10.168, 5.173, 2.739]], "Ti": [[9.577, 1.743, 10.697], [1.827, 5.051, 1.163]]}}, "run_times": ["melt and quench on the learned potential PET-MAD-S 1.6 (with VASP's single points, to correct its pressure), 5 runs (101 atoms): 4,836 to 6,852 s each on 4 vCPUs (AMD EPYC).", "r²SCAN+rVV10 relaxation in VASP, 6 runs (99 to 101 atoms): 394 to 4,076 s each on 16 vCPUs (AMD EPYC, Intel Xeon).", "r²SCAN response to a field in VASP, 4 runs (101 atoms): 1,915 to 2,128 s each on 16 vCPUs (AMD EPYC).", "r²SCAN+rVV10 force constants in VASP, 4 runs (101 atoms): 514 to 900 s each on 16 vCPUs (AMD EPYC).", "r²SCAN+rVV10 elastic constants in VASP, 5 runs (99 to 101 atoms): 1,132 to 1,832 s each on 16 vCPUs (AMD EPYC).", "HSE06 levels in VASP, 4 runs (101 atoms): 142 to 343 s each on 16 vCPUs (AMD EPYC).", "r²SCAN optical spectrum in VASP, 4 runs (101 atoms): 359 to 720 s each on 16 vCPUs (AMD EPYC, Intel Xeon).", "r²SCAN response to a field in VASP (again, by damped steps, as the Born charges had missed their sum rule), 2 runs (101 atoms): 1,869 to 2,246 s each on 16 vCPUs (AMD EPYC).", "r²SCAN+rVV10 elastic constants in VASP, with no result: 1,320 s on 16 vCPUs (AMD EPYC).", "melt and quench on the learned potential PET-MAD-S 1.6 (99 atoms): 7,884 s on 4 vCPUs (AMD EPYC)."]}